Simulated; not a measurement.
{"formula": "CoNi7", "space_group": "P-6m2", "property": "optical response and colour of a metal", "method": {"name": "r²SCAN", "program": "dft", "known_error": "In our tests on 21 metals, its reflectance near 633 nm missed the measured one by 4 percentage points in the median, but by 19 to 28 in copper, TiN and AuAl₂, and in an earlier test by 38 in VN."}, "notes": ["The spectrum is that of independent particles, without local fields or spin–orbit coupling. The free electrons' damping isn't calculated, but taken as 0.1 eV. The transitions between bands are smeared by 0.1 eV, and their lifetimes, which would smooth peaks and dips, are left out.", "A reflectance is a flat surface's at normal incidence, and the colour is that of its mirror reflection in daylight. They and ε are means over polarisations. The film is free-standing and has that mean ε, and the sunlight is AM1.5G. The sphere is far smaller than the wavelength, and a value for a range is a mean over photon energy.", "These are the figures of the magnetic order that is given, and can change much with that order. The plasma energy and colour can be far off if the moments are false.", "The lowest plasmon is taken as the first energy at which ε₁ rises through zero with an ε₂ under 2, or under 5 if that zero is sharp.", "The remaining notes are on the crystal's structure and ground state.", "r²SCAN puts the magnetic metals Cr, Fe and Co too low in energy beside many of their compounds, so one that has been made can seem unstable, most of all where that element is among its competing phases.", "r²SCAN can give a metal moments that are too large, or that the real one lacks, and can choose the wrong order."], "caution": "The crystal's structure or ground state is in some doubt; see the notes after the results.", "values": {"unscreened_plasma_energy_of_free_electrons_eV": 6.39, "polarisation_of_plasmon_and_onset": "none, as they are those of the mean ε", "lowest_plasmon_eV": null, "interband_onset_eV": null, "reflectance_percent": {"450 nm": 67, "550 nm": 71, "633 nm": 72, "650 nm": 72}, "permittivity_at_633_nm": {"ε1": -18, "ε2": 25}, "interband_ε2": {"0.5 eV": 58, "0.75 eV": 33, "1 eV": 33, "1.25 eV": 36, "1.5 eV": 34, "2 eV": 24, "3 eV": 11, "5 eV": 3.8}, "plasmonic_quality_−ε1/ε2_at_633_nm": 0.7, "colour_CIELAB": {"L*": 88, "a*": -1, "b*": 3, "C*": 3}, "sunlight_absorbed_by_an_opaque_piece_percent": 27, "daylight_through_a_10_nm_film_percent": 18, "width_of_hyperbolic_range_eV": 0.0, "absorption_of_a_small_sphere_in_water_um2_per_um3": {"400 to 700 nm": 13, "700 to 1350 nm": 3.4}, "mean_interband_ε2_from_800_to_2500_nm": 36}, "structure": {"cell": {"a": 4.915, "c": 4.034}, "sites": [["Co", "1a", 0, 0, 0], ["Ni", "1d", "1/3", "2/3", 0.5], ["Ni", "3j", 0.4999, 0.5001, 0], ["Ni", "3k", 0.8335, 0.1665, 0.5]], "relaxed_in": "r²SCAN", "starting_structure": "a calculated one from the Alexandria database"}, "ground_state": {"method": "r²SCAN", "program": "dft", "energy_above_hull_meV_per_atom": 46, "magnetic_order": "ferromagnetic"}, "notes_on_the_results": {"notes": ["The mean ε₁ first rises through zero at 5.75 eV, but with an ε₂ of 4.7 that is too damped to count as a plasmon. With such a loss a zero counts only if its width is under a fifth of its energy, and this one's width is 2.56 eV. The mean ε has no plasmon up to 24 eV.", "Up to 8 eV, the mean ε₂ of the transitions between bands has a local peak of 8.0 at 6.2 eV. It is already over 1 at 0.3 eV, the lowest energy that is looked at, so no onset is given.", "At 633 nm, depending on the polarisation, it reflects 74% across c and 67% along c, a contrast of 8 points by the unrounded values.", "Between 0.5 and 5 eV, a small sphere of it in water absorbs with its most prominent peak at 4.83 eV, where its cross-section for each volume is 122 μm² per μm³ and ε is −2.3 + 3.8i for the polarisation that absorbs most. The sphere's plasmon needs ε₁ near −3.5 and a small ε₂.", "From 5.64 eV to 5.80 eV, ε₁ is negative for one polarisation and positive for another. But to count as hyperbolic it has to be larger in size than ε₂ in both, and no such range is 0.05 eV wide. Within that stretch it comes nearest at 5.72 eV, where ε is −0.30 + 4.7i across c and 0.30 + 4.8i along c.", "The remaining notes are on the crystal's structure and ground state.", "Another structure of this formula, one from Alexandria in space group Fm-3m, lies 35 meV per atom below the crystal."]}, "run_times": {"this_property": ["r²SCAN single point with independent-particle optics (8 atoms, 1,200 k-points, 69 empty bands, spin-polarised): 99 min on 4 vCPUs (AMD EPYC)."]}}